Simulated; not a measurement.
{"formula": "Y2HfN3", "space_group": "P-3m1", "property": "orbital make-up of the electronic states", "method": {"name": "r²SCAN, with Löwdin's projections of the states", "program": "our DFT code", "known_error": "In our tests on 61 crystals, our DFT code and VASP agreed within 0.05 eV on a centre and 1 point on a share nine times in ten, but another choice of orbitals often changes a share by 10 to 60% of itself, and typically moves a centre by 0.1 eV, or by 0.3 for an early metal's d and 0.7 for a metal's p."}, "notes": ["Our DFT code projects the states on free atoms' orbitals, made orthogonal by Löwdin's method, and our own script averages over energy, so counts and shares are approximate.", "A shell's centre is the mean energy of the middle 80% of its filled states, over all its element's atoms, and its marks are the means around their 10% and 90% points. Its count includes its share of the bonds, so a formally empty shell has one too.", "What a shell has below the lowest energy that is counted, as in the 2s bands of N, O and F, is left out, so its count can be short.", "Energies are from the Fermi level, and states are counted down to −12 eV. A shell may have gaps between its marks, so its centre is a mean and needn't be a level. Weight in a distant band can pull a mark far out, and the centre too.", "Densities of states are of both spins, and are converged to about 5%, except beside narrow peaks and in dips. Those at the Fermi level are averaged over about 0.1 eV, so beside a steep edge they take in its tail.", "The rest of the states lies in shells that aren't named, such as most elements' outer s, or in no orbital, as between the atoms. Most metals' empty p shells aren't projected on, so their neighbours' counts and shares take in part of that weight.", "The d shell of Y is wide enough to take in part of the neighbours' states, so its weight in the filled states and at the Fermi level can be too high.", "These states are calculated without spin–orbit coupling, which would split Hf 5d."], "values": {"filled_shells": {"Y 4d": {"electrons_per_atom": 1.6, "centre_eV": -3.79, "lower_mark_eV": -5.7, "upper_mark_eV": -1.1}, "Hf 5d": {"electrons_per_atom": 2.1, "centre_eV": -4.55, "lower_mark_eV": -6.2, "upper_mark_eV": -1.1}, "N 2p": {"electrons_per_atom": 4.2, "centre_eV": -4.22, "lower_mark_eV": -5.8, "upper_mark_eV": -3.0}}, "states_at_the_fermi_level_per_eV_per_atom": 0.18, "mean_states_per_eV_per_atom_in_ranges_from_the_fermi_level": {"−1.5 to 0 eV": 0.11, "−0.3 to 0 eV": 0.16, "0 to 0.3 eV": 0.2, "0 to 1.5 eV": 0.27}, "shares_at_the_fermi_level_percent": {"Y 4d": 46, "Hf 5d": 34, "N 2p": 18, "the rest": 3}, "states_at_the_fermi_level_per_eV_per_atom_of_its_element": {"Y 4d": 0.25, "Hf 5d": 0.36, "N 2p": 0.063}}, "structure": {"cell": {"a": 3.346, "c": 8.304}, "sites": [["Y", "2d", "1/3", "2/3", 0.3306], ["Hf", "1a", 0, 0, 0], ["N", "1b", 0, 0, 0.5], ["N", "2d", "1/3", "2/3", 0.8531]], "relaxed_in": "r²SCAN", "starting_structure": "a calculated one from the Open Quantum Materials Database"}, "ground_state": {"method": "r²SCAN", "program": "our DFT code", "energy_above_hull_meV_per_atom": 9, "magnetic_order": "none"}, "notes_on_the_results": {"notes": ["Within 1.5 eV of the Fermi level the density of states, per eV and atom and averaged over about 0.1 eV, is highest (0.35) at +1.25 eV. Within 1.5 eV of the Fermi level it is lowest (0.037) at the lower end of that range."]}, "run_times": {"this_property": ["Our DFT code, r²SCAN single point with density of states (6 atoms, 720 k-points, 4,232-point k-mesh for the density of states): 9 s on 16 vCPUs (AMD EPYC)."]}}